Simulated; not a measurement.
{"material": "amorphous HfSiO₄", "defect": "Mn in place of Si", "method": "These results are calculated by density functional theory, in the hybrid HSE06 unless a key names another functional. The film is modelled by 6 periodic cells, with no surface, which were chosen from 8 for a low energy, a wide gap and few dangling bonds. First the learned potential PET-MAD-S 1.6 quenched them from the melt at about 70 K/ps, with springs to keep hot anions from pairing. r²SCAN then aged each by keeping whichever of over 100 local disturbances lowered it, and r²SCAN+rVV10 relaxed it to zero stress. Plain r²SCAN then relaxed its atoms once more. Each site is a random Si atom of a cell. The film only relaxes about the defect, and isn't melted or annealed with it, so an impurity that was there during growth may be bonded otherwise. Our plane-wave PAW DFT code relaxed each charge at fixed volume and spin, first in r²SCAN (500 eV) from distorted starts and from the neighbouring charges' structures, and then in HSE06 (450 eV) from the best of those, at Γ. Spin–orbit coupling and zero-point motion are left out. Charged cells have Kumagai and Oba's correction, and vertical levels that of Gake et al., both in our own code, with the film's dielectric constants from perturbation theory in r²SCAN, at Γ in one to three of its cells.", "known_error": "In our tests, mostly on vacancies, H and main-group guests in oxides and nitrides, a site's thermodynamic level in HSE06 moved by 0.05 eV in VASP at the same structures (root mean square), by 0.2 in a cell four times as large, and by 0.2 with 60% more starts, which moved a mean of six sites by 0.1. Most hardly moved, and a few by 1 eV or more. Those starts moved HSE06's vertical levels by 0.4 eV, and formation energies in both HSE06 and r²SCAN by 0.2, apart from two sites in Si₃N₄. Where we compared them, HSE06's gaps of such cells lay from about 1.5 eV under measured ones (SiO₂ and AlN) to about 1 over (Nb₂O₅), so whether a level near an edge is in a real film's gap isn't settled.", "check_against_measurements": "In HSE06, eleven vertical levels in amorphous oxides were 0.9 eV from measured absorption, photoemission and detrapping energies (root mean square), which misses our bar of 0.6, though an absorption also has the attraction that these leave out. The error in a change was 1.2 eV, against 2.1 for predicting none. HSE06's thermodynamic levels in two silicate glasses failed against redox potentials in melts: under 80% of pairs were in order, and changes were worse than predicting none. A melt compensates each charge and these cells don't, and the errors follow the defect's charge, by about 1 eV for each unit.", "definitions": "A level is the Fermi level at which two relaxed charges are equal in energy, whatever barrier lies between them. A vertical level keeps the atoms of its first charge, and has no attraction between electron and hole. Each method's edges are its own highest filled and lowest empty levels of the same cell with nothing added. They can be tail states, and they and the film's own traps can lie on the miscoordinated atoms that a fast quench leaves. U is the level at which a charge gains an electron less that at which it loses one. It is given only at sites where every carrier is on or beside the defect, and the spin on the Mn changes in both steps with no bond between anions made or broken, so its mean needn't be the difference of the mean levels. A carrier counts as spread if under about half of it lies in a sphere of 15 atoms' volume. So small a cell can't hold a shallow, hydrogen-like state. A state with no unpaired electron is spin-restricted. Each method has its own state of each charge, which is the lowest that it found, except that one with a spread carrier has to be 0.7 eV lower to count, and one with a carrier trapped elsewhere 0.5 eV. Charges that weren't tried can be lower, as the film itself can trap further carriers. A bond is any contact within 0.45 Å of the covalent radii's sum that no third atom bridges at over 80°. Formation energies have the Fermi level at the method's own valence edge, and exchange atoms with δ-Mn and Si. They leave out what the glass itself gained, where undoing the defect shows a gain. If the Mn held all the change, its formal valence would be the charge plus 4. An atom's spin or share is that in its Voronoi cell.", "charges_tried": ["+1", "0", "−1", "−2"], "site": "5 of 6", "place_angstrom": [7.29, 1.24, 2.34], "bonds_of_the_Si_that_was_there_in_r2scan": "O at 1.58, O at 1.59, O at 1.66, O at 1.68 Å", "the_host_cells_atoms_by_number_of_bonds_in_r2scan": {"Hf": {"5": 5, "6": 9, "7": 4}, "O": {"2": 40, "3": 29, "4": 3}, "Si": {"4": 18}}, "structure_before_relaxing_made_from_the_r2scan_host": {"lattice_angstrom": [[11.917, 0.089, -0.048], [0.1, 10.959, -0.023], [-0.044, -0.022, 11.707]], "positions_angstrom": {"Hf1": [8.77, 1.28, 11.3], "Hf2": [3.52, 7.93, 1.06], "Hf3": [5.63, 10.28, 0.23], "Hf4": [7.26, 10.35, 9.0], "Hf5": [11.68, 1.98, 4.82], "Hf6": [3.83, 9.63, 4.35], "Hf7": [6.43, 8.06, 6.2], "Hf8": [4.87, 8.41, 9.19], "Hf9": [7.52, 6.52, 8.94], "Hf10": [10.15, 3.34, 2.2], "Hf11": [7.11, 8.44, 2.9], "Hf12": [7.24, 3.29, 9.19], "Hf13": [11.33, 5.19, 5.19], "Hf14": [0.29, 3.2, 10.49], "Hf15": [1.76, 10.79, 9.39], "Hf16": [8.92, 8.49, 11.28], "Hf17": [0.06, 0.48, 0.44], "Hf18": [10.35, 4.05, 7.98], "O19": [3.36, 3.97, 8.41], "O20": [3.06, 6.53, 9.05], "O21": [10.43, 0.71, 10.25], "O22": [10.52, 1.32, 3.08], "O23": [12.01, 10.23, 8.63], "O24": [5.75, 6.94, 8.07], "O25": [9.33, 9.65, 9.22], "O26": [10.73, 4.71, 10.14], "O27": [1.11, 6.04, 4.98], "O28": [8.04, 8.33, 4.79], "O29": [8.25, 10.84, 2.82], "O30": [1.53, 7.56, 7.08], "O31": [10.36, 8.79, 5.96], "O32": [9.82, 6.41, 4.9], "O33": [5.85, 2.89, 10.71], "O34": [8.52, 4.91, 8.46], "O35": [10.9, 3.3, 6.06], "O36": [6.68, 6.6, 2.67], "O37": [0.69, 7.6, 9.62], "O38": [2.1, 0.93, 7.92], "O39": [6.04, 6.36, 5.38], "O40": [10.88, 8.17, 11.49], "O41": [10.05, 0.55, 7.5], "O42": [5.52, 9.01, 1.8], "O43": [1.62, 1.9, 5.44], "O44": [7.21, 8.32, 9.88], "O45": [6.12, 0.85, 1.35], "O46": [4.07, 4.96, 10.86], "O47": [11.17, 2.48, 0.46], "O48": [8.79, 6.39, 10.75], "O49": [5.72, 9.12, 4.58], "O50": [7.51, 0.25, 7.24], "O51": [1.34, 0.48, 1.91], "O52": [11.59, 3.72, 3.56], "O53": [8.39, 8.41, 1.4], "O54": [8.7, 1.75, 5.4], "O55": [8.72, 2.66, 7.79], "O56": [5.89, 9.38, 7.68], "O57": [8.45, 2.06, 1.49], "O58": [3.17, 10.62, 5.87], "O59": [5.26, 4.59, 3.55], "O60": [1.71, 7.49, 0.34], "O61": [3.64, 10.64, 0.53], "O62": [10.53, 9.63, 3.43], "O63": [11.61, 11.06, 5.31], "O64": [3.98, 2.03, 6.62], "O65": [7.8, 10.4, 11.31], "O66": [11.17, 5.58, 7.12], "O67": [5.84, 3.29, 7.88], "O68": [8.3, 7.44, 7.07], "O69": [1.64, 4.57, 10.28], "O70": [4.63, 8.21, 11.17], "O71": [11.74, 2.81, 8.69], "O72": [3.7, 0.37, 3.22], "O73": [0.91, 9.76, 11.18], "O74": [3.19, 7.84, 5.03], "O75": [5.96, 4.7, 0.99], "O76": [5.39, 10.35, 9.91], "O77": [4.39, 4.5, 6.05], "O78": [10.21, 10.81, 1.0], "O79": [7.63, 1.3, 9.68], "O80": [8.87, 3.71, 3.67], "O81": [2.84, 9.01, 8.9], "O82": [6.82, 2.05, 3.62], "O83": [2.78, 9.19, 2.49], "O84": [6.51, 5.19, 10.09], "O85": [8.66, 3.46, 10.85], "O86": [9.91, 4.9, 1.0], "O87": [6.94, 3.88, 5.46], "O88": [0.75, 8.63, 4.77], "O89": [1.23, 1.33, 10.74], "O90": [4.13, 6.35, 1.94], "Si91": [8.7, 1.27, 6.96], "Si92": [7.84, 2.89, 4.58], "Si93": [0.51, 8.15, 11.15], "Si94": [2.66, 1.13, 6.41], "Si95": [5.55, 4.38, 11.16], "Si96": [5.65, 4.84, 5.11], "Si97": [10.5, 10.73, 8.84], "Si98": [9.23, 7.66, 5.71], "Si99": [9.9, 10.86, 2.62], "Si100": [9.46, 4.92, 11.15], "Si101": [11.31, 9.56, 4.89], "Si102": [1.93, 7.63, 8.61], "Si103": [4.38, 3.44, 7.26], "Si104": [5.5, 5.56, 2.29], "Si105": [2.92, 10.8, 1.99], "Si106": [3.04, 4.97, 9.63], "Si107": [1.69, 7.47, 5.45], "Mn108": [7.29, 1.24, 2.34]}}, "gap_in_hse06_ev": 5.92, "gap_in_r2scan_ev": 4.71, "levels": [{"charges": "+1/0", "above_valence_edge_in_hse06_ev": 0.73, "below_conduction_edge_in_hse06_ev": 5.19, "above_valence_edge_in_r2scan_ev": 0.5}, {"charges": "0/−1", "above_valence_edge_in_hse06_ev": 1.28, "below_conduction_edge_in_hse06_ev": 4.64, "above_valence_edge_in_r2scan_ev": 0.97}, {"charges": "−1/−2", "above_valence_edge_in_hse06_ev": 2.4, "below_conduction_edge_in_hse06_ev": 3.52, "above_valence_edge_in_r2scan_ev": 1.94}], "vertical_levels": [{"from_charge": "+1", "to_charge": "0", "above_valence_edge_in_hse06_ev": 2.9, "below_conduction_edge_in_hse06_ev": 3.02}, {"from_charge": "0", "to_charge": "+1", "above_valence_edge_in_hse06_ev": -0.15, "below_conduction_edge_in_hse06_ev": 6.07, "notes_on_hse06": ["Here it lies within the valence band."]}, {"from_charge": "0", "to_charge": "−1", "above_valence_edge_in_hse06_ev": 3.73, "below_conduction_edge_in_hse06_ev": 2.19}, {"from_charge": "−1", "to_charge": "−2", "above_valence_edge_in_hse06_ev": 4.07, "below_conduction_edge_in_hse06_ev": 1.85}, {"from_charge": "−2", "to_charge": "−1", "above_valence_edge_in_hse06_ev": 0.89, "below_conduction_edge_in_hse06_ev": 5.03}], "u_by_charge_in_hse06_ev": {"0": 0.55, "−1": 1.13}, "states_in_hse06": [{"charge": "+1", "unpaired_electrons": 2, "carriers": "on or beside the defect", "lowest_of_the_charges_tried_at_fermi_levels": "below 0.73 eV", "formation_energy_in_r2scan_ev": 3.76, "correction_included_in_hse06_ev": 0.22, "bonds_of_the_added_Mn": "O at 1.60, O at 1.65, O at 1.71, O at 1.74 Å", "atoms_with_most_spin": [{"atom": "Mn108", "spin": 1.78}], "other_minima": [{"uncorrected_energy_over_this_in_hse06_ev": -0.01, "unpaired_electrons": 4, "carriers": "some trapped elsewhere in the film"}], "unpaired_electrons_tried_in_either_method": [0, 2, 4], "starts": {"HSE06": 3, "r²SCAN": 19}, "largest_force_ev_per_angstrom": 0.023, "relaxed_positions_of_atoms_that_moved_over_0.15_angstrom": {"O45": [5.97, 0.9, 1.39]}}, {"charge": "0", "unpaired_electrons": 3, "carriers": "on or beside the defect", "lowest_of_the_charges_tried_at_fermi_levels": "above 0.73 eV and below 1.28 eV", "formation_energy_in_r2scan_ev": 4.27, "bonds_of_the_added_Mn": "O at 1.73, O at 1.76, O at 1.88, O at 1.88, O at 1.97 Å", "atoms_with_most_spin": [{"atom": "Mn108", "spin": 2.83}], "other_minima": [{"uncorrected_energy_over_this_in_hse06_ev": 0.46, "unpaired_electrons": 3}], "unpaired_electrons_tried_in_either_method": [1, 3], "starts": {"HSE06": 3, "r²SCAN": 13}, "largest_force_ev_per_angstrom": 0.025, "relaxed_positions_of_atoms_that_moved_over_0.15_angstrom": {"Hf1": [8.56, 1.28, 11.36], "Hf2": [3.26, 7.72, 0.95], "Hf3": [5.58, 10.57, 0.13], "Hf11": [7.27, 8.71, 2.98], "O19": [3.38, 4.13, 8.34], "O21": [10.27, 0.7, 10.32], "O22": [10.68, 1.29, 3.13], "O29": [8.48, 10.67, 3.07], "O33": [5.69, 3.04, 10.64], "O36": [6.15, 7.15, 2.51], "O39": [6.22, 6.3, 5.4], "O40": [10.8, 8.25, 11.33], "O42": [6.21, 10.19, 2.04], "O45": [6.48, 1.29, 0.65], "O46": [4.04, 5.13, 10.87], "O47": [11.31, 2.51, 0.52], "O57": [8.63, 1.91, 1.59], "O59": [5.4, 4.75, 3.45], "O60": [1.47, 7.36, 0.3], "O61": [3.74, 11.1, 0.58], "O62": [10.77, 9.58, 3.44], "O67": [5.84, 3.45, 7.81], "O70": [4.58, 8.42, 11.39], "O75": [5.99, 4.98, 0.93], "O79": [7.48, 1.31, 9.66], "O82": [6.77, 1.82, 3.6], "O83": [3.07, 9.19, 2.29], "O87": [6.86, 3.71, 5.35], "O88": [0.93, 8.71, 4.84], "O90": [3.85, 6.18, 1.89], "Si92": [7.8, 2.75, 4.49], "Si95": [5.52, 4.53, 11.14], "Si99": [10.06, 10.83, 2.69], "Si104": [5.39, 5.76, 2.22], "Mn108": [7.19, 0.87, 2.22]}}, {"charge": "−1", "unpaired_electrons": 4, "carriers": "on or beside the defect", "lowest_of_the_charges_tried_at_fermi_levels": "above 1.28 eV and below 2.40 eV", "formation_energy_in_r2scan_ev": 5.24, "correction_included_in_hse06_ev": -0.05, "bonds_of_the_added_Mn": "O at 1.74, O at 1.79, O at 1.83 Å", "atoms_with_most_spin": [{"atom": "Mn108", "spin": 3.76}], "unpaired_electrons_tried_in_either_method": [0, 2, 4], "starts": {"HSE06": 1, "r²SCAN": 22}, "largest_force_ev_per_angstrom": 0.016, "relaxed_positions_of_atoms_that_moved_over_0.15_angstrom": {"Hf1": [7.43, 1.74, 11.64], "Hf2": [3.36, 8.01, 0.96], "Hf3": [5.93, 9.84, 0.31], "Hf4": [7.23, 10.51, 9.04], "Hf5": [11.56, 1.91, 4.75], "Hf6": [3.93, 9.44, 4.16], "Hf7": [6.5, 8.08, 6.35], "Hf9": [7.63, 6.63, 9.05], "Hf10": [10.14, 3.25, 2.05], "Hf11": [7.16, 8.74, 3.11], "Hf12": [7.27, 3.44, 9.05], "Hf16": [8.95, 8.85, 11.31], "Hf17": [-0.23, 0.49, 0.35], "O21": [10.56, 0.85, 10.27], "O22": [10.6, 1.11, 2.95], "O24": [5.83, 7.05, 8.15], "O25": [9.3, 9.84, 9.34], "O26": [10.64, 4.58, 10.11], "O28": [8.1, 8.32, 4.94], "O29": [8.39, 10.38, 2.96], "O30": [1.74, 7.43, 7.09], "O31": [10.49, 8.65, 6.0], "O33": [5.91, 3.01, 10.98], "O36": [6.74, 6.84, 2.79], "O38": [2.16, 0.62, 7.72], "O39": [6.13, 6.37, 5.52], "O42": [5.38, 9.39, 2.3], "O43": [1.52, 1.81, 5.33], "O44": [7.28, 8.47, 9.93], "O45": [5.9, 0.88, 1.05], "O47": [11.5, 2.59, 0.54], "O49": [5.8, 9.16, 4.76], "O51": [1.3, 0.43, 1.65], "O53": [7.59, 8.67, 1.02], "O55": [8.65, 2.76, 7.66], "O57": [8.82, 2.0, 1.24], "O58": [3.34, 10.74, 5.45], "O59": [5.32, 4.77, 3.54], "O61": [3.6, 10.16, 0.45], "O62": [10.75, 9.46, 3.44], "O64": [3.85, 2.1, 6.54], "O65": [7.69, 10.64, 11.25], "O67": [5.69, 3.27, 7.96], "O68": [8.38, 7.48, 7.19], "O70": [4.82, 8.07, 11.3], "O72": [3.68, 0.53, 2.83], "O75": [5.98, 5.04, 1.0], "O76": [5.39, 10.31, 10.06], "O78": [10.21, 10.33, 1.0], "O79": [7.47, 1.48, 9.6], "O80": [8.77, 3.56, 3.49], "O82": [6.6, 1.95, 3.71], "O84": [6.41, 5.27, 10.0], "O85": [8.37, 3.69, 10.87], "O88": [0.92, 8.72, 4.95], "O90": [4.17, 6.63, 2.04], "Si92": [7.77, 2.8, 4.46], "Si94": [2.64, 1.07, 6.25], "Si95": [5.58, 4.57, 11.21], "Si97": [10.49, 10.9, 8.91], "Si99": [9.93, 10.62, 2.62], "Si104": [5.57, 5.85, 2.35], "Si105": [2.8, 10.7, 1.76], "Mn108": [5.38, 1.2, 2.73]}}, {"charge": "−2", "unpaired_electrons": 5, "carriers": "on or beside the defect", "lowest_of_the_charges_tried_at_fermi_levels": "above 2.40 eV", "formation_energy_in_r2scan_ev": 7.18, "correction_included_in_hse06_ev": 0.23, "bonds_of_the_added_Mn": "O at 1.85, O at 1.98, O at 2.00 Å", "atoms_with_most_spin": [{"atom": "Mn108", "spin": 4.66}, {"atom": "O82", "spin": 0.11, "from_the_added_atom_angstrom": 1.9, "bonds": "Si at 1.57, Mn at 1.85 Å"}], "unpaired_electrons_tried_in_either_method": [1, 3, 5], "starts": {"HSE06": 1, "r²SCAN": 21}, "largest_force_ev_per_angstrom": 0.03, "relaxed_positions_of_atoms_that_moved_over_0.15_angstrom": {"Hf1": [7.39, 1.67, 11.65], "Hf3": [5.9, 9.9, 0.32], "Hf5": [11.46, 1.89, 4.79], "Hf6": [3.9, 9.52, 4.18], "Hf10": [10.09, 3.23, 2.06], "Hf11": [7.1, 8.71, 3.07], "Hf12": [7.27, 3.4, 9.06], "Hf16": [8.94, 8.8, 11.31], "Hf17": [-0.27, 0.49, 0.4], "O21": [10.58, 0.85, 10.29], "O22": [10.56, 1.07, 2.95], "O25": [9.33, 9.81, 9.35], "O26": [10.63, 4.58, 10.14], "O29": [8.36, 10.32, 2.96], "O30": [1.73, 7.43, 7.12], "O31": [10.43, 8.63, 5.99], "O33": [5.9, 2.98, 10.92], "O36": [6.76, 6.77, 2.77], "O38": [2.13, 0.67, 7.81], "O40": [10.81, 8.03, 11.45], "O42": [5.28, 9.2, 2.23], "O43": [1.43, 1.77, 5.39], "O45": [5.9, 0.85, 0.99], "O47": [11.49, 2.59, 0.57], "O49": [5.77, 9.17, 4.73], "O51": [1.26, 0.4, 1.69], "O53": [7.57, 8.65, 1.01], "O57": [8.81, 1.97, 1.21], "O58": [3.26, 10.7, 5.57], "O59": [5.38, 4.68, 3.54], "O61": [3.56, 10.16, 0.47], "O62": [10.73, 9.41, 3.43], "O63": [11.43, 10.98, 5.36], "O64": [3.77, 2.11, 6.53], "O65": [7.71, 10.59, 11.22], "O67": [5.69, 3.2, 7.96], "O70": [4.8, 8.06, 11.27], "O72": [3.59, 0.4, 2.96], "O73": [0.76, 9.75, 11.14], "O75": [6.01, 4.95, 0.99], "O78": [10.19, 10.3, 1.0], "O79": [7.46, 1.45, 9.59], "O80": [8.75, 3.51, 3.5], "O82": [6.62, 1.85, 3.91], "O83": [2.59, 9.15, 2.54], "O84": [6.39, 5.26, 9.98], "O85": [8.35, 3.7, 10.86], "O88": [0.88, 8.68, 4.96], "O90": [4.19, 6.5, 2.03], "Si92": [7.77, 2.74, 4.51], "Si94": [2.57, 1.06, 6.3], "Si95": [5.58, 4.53, 11.19], "Si97": [10.53, 10.88, 8.95], "Si99": [9.9, 10.58, 2.62], "Si104": [5.6, 5.77, 2.34], "Si105": [2.76, 10.65, 1.81], "Mn108": [5.22, 1.52, 2.75]}}]}